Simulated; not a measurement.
{"subject": "A step of wet etching: the Si–Ge bond of SiH₂(OH)–GeH₃, attacked in water by HF with H₃O⁺, with 3 further water molecules", "context": "The cluster is a free molecule that stands for one site of SiGe, with no lattice to hold it. The etchant is met in acidified HF. Clusters and etchants are crossed systematically, so this needn't be a workable etch, and one step's rate isn't a film's etch rate.", "cluster_smiles": "O[SiH2:1][GeH3:2]", "etchant_smiles": "[FH:3].[OH3+]", "numbered_atoms": "1 is the centre, 2 leaves it, and 3 or an atom like it attacks. Protons on N, O, S and halogens are free to move, so the names are of the starting forms.", "total_charge": 1, "method": {"search": "A learned potential (OrbMol-v2), with a correction for the solvent that we fitted to DFT, searched at random for the complexes, intermediates and saddles, with protons passing directly or by way of the other molecules. It kept only paths on which the named etchant breaks the named bond, though a water may bind the centre too, and which leave the cluster's other bonds whole. So an attack by another of the molecules, on another bond or on a capping group may be faster. Most of that search ran on a quicker network that we taught to copy the potential, which then refined the lowest. All structures are closed shells, so no path by way of radicals, or of the solid's own electrons and holes, was searched.", "structures_and_vibrations": "B3LYP-D4 in PySCF, in a C-PCM continuum of water with SMD's radii (but at least 2 Å for metals), then converged the lowest candidates, followed each saddle downhill to both its ends by relaxations in short steps, and gave the vibrations, by differences of its forces. Its basis is def2-SVP on H to F, and def2-TZVP on heavier atoms without the main groups' f functions, with diffuse functions on N, chalcogens and halogens. Every structure, vibration and energy here is from DFT or beyond. ", "energies": "Final energies are single points by PySCF, in the def2-TZVPD basis with density fitting, in SMD's continuum of water at 25 °C, with SMD18's radii for Br and I and at least 2 Å for each metal. Elements past Kr have def2's scalar-relativistic core potentials, and there is no other relativity, no spin–orbit coupling and no counterpoise correction. The second continuum is C-PCM, with 1.2 times the van der Waals radii (1.32 Å for H, and at least 2.4 Å for metals) and no surface tensions. The values in a vacuum are on the same structures. There most ions with two or more negative charges don't bind their last electrons, which only the basis holds in. CCSD(T) is a composite estimate of its basis limit in a vacuum, with ωB97M-V's solvation energy added: Hartree–Fock in quadruple zeta, MP2's correlation extrapolated from triple and quadruple zeta (both by PySCF), and Psi4's DLPNO-CCSD(T) less its local MP2 in triple zeta, with its normal cut-offs, but for a tight one on pairs and looser ones on triples. The bases are jun-cc-pV(n+d)Z for H, B to F and Al to Cl, cc-pwCVnZ for the d block, and aug-cc-pwCVnZ less its highest diffuse shell for the heavier p block, with core potentials from Cu on. The d block's outer cores and the heavier p block's d shells are correlated, and other cores are frozen. On 14 small reactions of ours, the local approximation was 0.014 eV (0.6% of their mean size) from canonical CCSD(T) on average, and at most 0.04 eV (3%), and bound every complex a little too weakly.", "charges_and_bond_orders": "Charges, Wiberg's bond orders (both in intrinsic atomic orbitals) and frontier levels are ωB97M-V's in SMD. Atoms are numbered by their lines in that point's own structure, and angles are in degrees.", "free_energies": "A free energy adds to each method's energy the zero-point and thermal terms of a rigid rotor and harmonic oscillator, with Grimme's free-rotor entropy for soft modes, at 1 mol/L. Each state is the lowest arrangement that was found for it, with no symmetry number or entropy of conformers, so values are for one bond. Changes of conformer and of hydrogen bonds, the moves of protons away from an intermediate's centre or within the reactants' and products' complexes, and a metal's uptake of water are all taken to be fast.", "barriers_and_rates": "The barrier is the largest rise in free energy along the path, from the separate reactants, their complex, or any intermediate that is reached before that rise's top. B3LYP-D4, with estimated thermal terms, judges which minima off the path are so reached. But where such a minimum seemed deep enough to raise the barrier, and its way in lay within about 30 kJ/mol of that top, ωB97M-V at 25 °C settles it for all methods. Every method's barrier is along the path that is lowest by ωB97M-V, which needn't be its own lowest. Rates are Eyring's, with no tunnelling or recrossing. The continuum is that of pure water at 25 °C at every temperature, which is a rough stand-in for a hot or concentrated bath, and its own entropy is counted in the energy. Bringing molecules together costs a gas's entropy here, so a barrier from the separate reactants probably grows too fast with temperature, by roughly 15 kJ/mol in 100 K, and these rates give no reliable activation energy."}, "known_errors": "These calculations missed their check against measurements, in every method. On 31 measured rates of molecules in water, ωB97M-V's barriers are 13 kJ/mol (17%) off on average, which is over a hundredfold in rate. It orders 49 of 53 clearly different pairs of molecules' rates rightly, but its differences are about as far off as the measured ones are large. Against 19 etch rates of Si, Ge and their compounds, each taken as one site's barrier, it's 27 kJ/mol (30%) off, and orders only 16 of 21 clear pairs rightly, so it doesn't predict selectivities. Its 22 activation energies are 30 kJ/mol (51%) too low on average. No molecule tested an oxidation, fluoride's attack on Si, or any bond of Si or Ge but Si–O, and nothing tested HfO₂, ZrO₂, a low-k film or any III–V compound but AlN. For bonds of Ge, ωB97M-V rightly makes SiGe slower than Si in TMAH, but with a barrier 40 kJ/mol (46%) too high. That of Ge in H₂O₂ is 57 (83%) too high, which wrongly makes it slower than Si there, though it really etches far faster. In our own tests, three new searches in place of the one, with an earlier and less thorough way of following them up, moved 102 barriers by 4 kJ/mol (6%) on average, 13 of them by over 10, and by at most 26. Converging and vibrating the structures again in a triple-zeta basis on every atom moved 21 smaller cases' barriers by 1.2 kJ/mol (1.4%) on average, and by at most 4. The forces leave out the grid's response. Adding it, on a finer grid, moved 34 structures' free energies by 0.3 kJ/mol on average (0.4% of a typical barrier), and by at most 3.", "separate_reactants": {"about": "The zero of every level is the cluster alone at 1 mol/L, and the etchant together with its waters at 1 mol/L, each in the continuum. That leaves out the coming together of HF and H₃O⁺ from a dilute bath, whose free energy is +21 kJ/mol by ωB97M-V at 1 mol/L, from three waters round each.", "cluster": {"centre": "Si2", "centre's_charge": 0.92, "centre's_neighbours": [{"atoms": "Si2–Ge3", "group": "GeH₃, which leaves", "length_ang": 2.392, "bond_order": 0.96, "charge": 0.18}, {"atoms": "Si2–O1", "group": "OH", "length_ang": 1.669, "bond_order": 0.75, "charge": -0.91, "hydrogen_bonds_accepted": 0, "angle_from_the_leaving_atom": 112}, {"atoms": "Si2–H5", "group": "H", "length_ang": 1.482, "bond_order": 0.93, "charge": -0.16, "angle_from_the_leaving_atom": 111}, {"atoms": "Si2–H6", "group": "H", "length_ang": 1.488, "bond_order": 0.9, "charge": -0.18, "angle_from_the_leaving_atom": 110}], "highest_filled_eV": -9.682, "lowest_empty_eV": 0.951}, "etchant_with_its_waters": {"molecules": "HF + H₃O⁺ + 3 H₂O", "highest_filled_eV": -12.274, "imaginary_modes_counted_as_real_per_cm": ["30i"]}}, "mechanism": "associative: the centre takes a new group, and the bond breaks afterwards", "lowest_path_found": [{"point": "the reactants' complex", "molecules": "GeSiH₆O + HF + H₃O⁺ + 3 H₂O", "free_energy_at_25_C_kJ_per_mol": {"ωB97M-V": 26.8, "PBE0-D3(BJ)": 23.6, "r²SCAN-D4": 25.4, "LC-ωPBE-D3(BJ)": 28.4, "ωB97M-V in C-PCM": 32.5}, "energy_without_thermal_terms_by_ωB97M-V_kJ_per_mol": -36.6, "centre": "Si2", "centre's_charge": 0.9, "centre's_neighbours": [{"atoms": "Si2–Ge3", "group": "GeH₃, which leaves", "length_ang": 2.391, "bond_order": 0.97, "charge": 0.18}, {"atoms": "Si2–O1", "group": "OH", "length_ang": 1.675, "bond_order": 0.72, "charge": -0.87, "hydrogen_bonds_accepted": 1, "angle_from_the_leaving_atom": 111}, {"atoms": "Si2–H10", "group": "H", "length_ang": 1.486, "bond_order": 0.91, "charge": -0.17, "angle_from_the_leaving_atom": 110}, {"atoms": "Si2–H11", "group": "H", "length_ang": 1.482, "bond_order": 0.93, "charge": -0.15, "angle_from_the_leaving_atom": 112}]}, {"point": "saddle 1", "what": "Between the two ends of its descents, Si2–F4 forms and H20 moves from F4 to O6.", "unstable_mode_per_cm": "201i", "that_mode_mostly_changes": ["Si2–F4", "F4–H20", "O6–H20"], "free_energy_at_25_C_kJ_per_mol": {"ωB97M-V": 67.5, "PBE0-D3(BJ)": 70.8, "r²SCAN-D4": 67.5, "LC-ωPBE-D3(BJ)": 74.6, "ωB97M-V in C-PCM": 81.0}, "energy_without_thermal_terms_by_ωB97M-V_kJ_per_mol": -0.1, "centre": "Si2", "centre's_charge": 0.99, "centre's_neighbours": [{"atoms": "Si2–Ge3", "group": "GeH₃, which leaves", "length_ang": 2.447, "bond_order": 0.87, "charge": 0.08}, {"atoms": "Si2–O1", "group": "OH", "length_ang": 1.708, "bond_order": 0.67, "charge": -0.84, "hydrogen_bonds_accepted": 1, "angle_from_the_leaving_atom": 99}, {"atoms": "Si2–F4", "group": "F", "length_ang": 2.09, "bond_order": 0.22, "charge": -0.61, "hydrogen_bonds_accepted": 1, "angle_from_the_leaving_atom": 179}, {"atoms": "Si2–H10", "group": "H", "length_ang": 1.479, "bond_order": 0.89, "charge": -0.18, "angle_from_the_leaving_atom": 99}, {"atoms": "Si2–H11", "group": "H", "length_ang": 1.48, "bond_order": 0.89, "charge": -0.18, "angle_from_the_leaving_atom": 99}], "other_changing_bonds": [{"atoms": "F4–H20", "length_ang": 1.265, "bond_order": 0.3}, {"atoms": "O6–H20", "length_ang": 1.107, "bond_order": 0.52}]}, {"point": "intermediate 1", "what": "an adduct", "molecules": "GeSiH₆OF⁻ + 2 H₃O⁺ + 2 H₂O", "free_energy_at_25_C_kJ_per_mol": {"ωB97M-V": 65.2, "PBE0-D3(BJ)": 68.8, "r²SCAN-D4": 65.1, "LC-ωPBE-D3(BJ)": 75.2, "ωB97M-V in C-PCM": 82.5}, "energy_without_thermal_terms_by_ωB97M-V_kJ_per_mol": -6.3, "centre": "Si2", "centre's_charge": 1.06, "centre's_neighbours": [{"atoms": "Si2–Ge3", "group": "GeH₃, which leaves", "length_ang": 2.497, "bond_order": 0.8, "charge": 0.02}, {"atoms": "Si2–O1", "group": "OH", "length_ang": 1.721, "bond_order": 0.64, "charge": -0.83, "hydrogen_bonds_accepted": 1, "angle_from_the_leaving_atom": 95}, {"atoms": "Si2–F4", "group": "F", "length_ang": 1.852, "bond_order": 0.34, "charge": -0.62, "hydrogen_bonds_accepted": 1, "angle_from_the_leaving_atom": 180}, {"atoms": "Si2–H10", "group": "H", "length_ang": 1.486, "bond_order": 0.87, "charge": -0.2, "angle_from_the_leaving_atom": 93}, {"atoms": "Si2–H11", "group": "H", "length_ang": 1.487, "bond_order": 0.87, "charge": -0.21, "angle_from_the_leaving_atom": 93}]}, {"point": "saddle 2", "what": "Between the two ends of its descents, Si2–Ge3 breaks, H17 moves from O8 to O6 and H20 moves from O6 to Ge3.", "unstable_mode_per_cm": "56i", "that_mode_mostly_changes": ["Si2–Ge3"], "free_energy_at_25_C_kJ_per_mol": {"ωB97M-V": 83.8, "PBE0-D3(BJ)": 89.6, "r²SCAN-D4": 84.8, "LC-ωPBE-D3(BJ)": 103.6, "ωB97M-V in C-PCM": 103.8}, "energy_without_thermal_terms_by_ωB97M-V_kJ_per_mol": 26.7, "centre": "Si2", "centre's_charge": 1.36, "centre's_neighbours": [{"atoms": "Si2–Ge3", "group": "GeH₃, which leaves", "length_ang": 3.151, "bond_order": 0.25, "charge": -0.34}, {"atoms": "Si2–O1", "group": "OH", "length_ang": 1.677, "bond_order": 0.68, "charge": -0.84, "hydrogen_bonds_accepted": 1, "angle_from_the_leaving_atom": 86}, {"atoms": "Si2–F4", "group": "F", "length_ang": 1.644, "bond_order": 0.57, "charge": -0.61, "hydrogen_bonds_accepted": 0, "angle_from_the_leaving_atom": 174}, {"atoms": "Si2–H10", "group": "H", "length_ang": 1.47, "bond_order": 0.88, "charge": -0.18, "angle_from_the_leaving_atom": 71}, {"atoms": "Si2–H11", "group": "H", "length_ang": 1.467, "bond_order": 0.88, "charge": -0.19, "angle_from_the_leaving_atom": 80}], "other_changing_bonds": [{"atoms": "O6–H17", "length_ang": 1.372, "bond_order": 0.28}, {"atoms": "O8–H17", "length_ang": 1.089, "bond_order": 0.55}]}, {"point": "the products' complex", "molecules": "SiH₃OF + GeH₄ + H₃O⁺ + 3 H₂O", "free_energy_at_25_C_kJ_per_mol": {"ωB97M-V": -91.0, "PBE0-D3(BJ)": -71.1, "r²SCAN-D4": -79.0, "LC-ωPBE-D3(BJ)": -79.5, "ωB97M-V in C-PCM": -87.6}, "energy_without_thermal_terms_by_ωB97M-V_kJ_per_mol": -141.8, "centre": "Si2", "centre's_charge": 1.45, "centre's_neighbours": [{"atoms": "Si2–Ge3", "group": "GeH₄, which leaves", "length_ang": 4.093, "bond_order": 0, "charge": 0.39}, {"atoms": "Si2–O1", "group": "OH", "length_ang": 1.635, "bond_order": 0.78, "charge": -0.88, "hydrogen_bonds_accepted": 1}, {"atoms": "Si2–F4", "group": "F", "length_ang": 1.625, "bond_order": 0.61, "charge": -0.59, "hydrogen_bonds_accepted": 0}, {"atoms": "Si2–H10", "group": "H", "length_ang": 1.471, "bond_order": 0.89, "charge": -0.19}, {"atoms": "Si2–H11", "group": "H", "length_ang": 1.472, "bond_order": 0.88, "charge": -0.19}]}], "barrier": {"at_25_C_kJ_per_mol": {"ωB97M-V": 83.8, "PBE0-D3(BJ)": 89.6, "r²SCAN-D4": 84.8, "LC-ωPBE-D3(BJ)": 103.6, "ωB97M-V in C-PCM": 103.8}, "range_over_the_methods_kJ_per_mol": 20.0, "that_range_as_percent_of_ωB97M-V's_barrier": 24, "by_ωB97M-V_it_runs": "from the separate reactants to saddle 2", "its_parts_by_ωB97M-V_kJ_per_mol": {"energy_in_a_vacuum": 176.6, "the_continuum": -149.9, "zero_point_energy": 9.9, "thermal_enthalpy": 1.3, "minus_T_times_entropy": 45.9}, "the_same_rise_by_the_structures'_B3LYP-D4_kJ_per_mol": 100.8}, "rates": [{"celsius": 25, "barrier_by_ωB97M-V_kJ_per_mol": 83.8, "log10_of_the_rate_per_second_with_1_mol_per_L_of_etchant_with_its_parts_together": {"ωB97M-V": -1.9, "PBE0-D3(BJ)": -2.9, "r²SCAN-D4": -2.1, "LC-ωPBE-D3(BJ)": -5.3, "ωB97M-V in C-PCM": -5.4}}, {"celsius": 80, "barrier_by_ωB97M-V_kJ_per_mol": 93.0, "log10_of_the_rate_per_second_with_1_mol_per_L_of_etchant_with_its_parts_together": {"ωB97M-V": -0.9, "PBE0-D3(BJ)": -1.7, "r²SCAN-D4": -1.0, "LC-ωPBE-D3(BJ)": -3.8, "ωB97M-V in C-PCM": -3.8}}], "another_path": {"mechanism": "associative: the centre takes a new group, and the bond breaks afterwards", "points": ["the reactants' complex", "saddle 1", "intermediate 1", {"point": "saddle 3", "what": "Between the two ends of its descents, Si2–Ge3 breaks.", "unstable_mode_per_cm": "64i", "that_mode_mostly_changes": ["Si2–Ge3"], "free_energy_at_25_C_kJ_per_mol": {"ωB97M-V": 93.0, "PBE0-D3(BJ)": 103.8, "r²SCAN-D4": 99.0, "LC-ωPBE-D3(BJ)": 120.6, "ωB97M-V in C-PCM": 116.3}, "energy_without_thermal_terms_by_ωB97M-V_kJ_per_mol": 28.4, "centre": "Si2", "centre's_charge": 1.41, "centre's_neighbours": [{"atoms": "Si2–Ge3", "group": "GeH₃, which leaves", "length_ang": 3.464, "bond_order": 0.13, "charge": -0.38}, {"atoms": "Si2–O1", "group": "OH", "length_ang": 1.66, "bond_order": 0.7, "charge": -0.87, "hydrogen_bonds_accepted": 1, "angle_from_the_leaving_atom": 71}, {"atoms": "Si2–F4", "group": "F", "length_ang": 1.645, "bond_order": 0.58, "charge": -0.57, "hydrogen_bonds_accepted": 1, "angle_from_the_leaving_atom": 172}, {"atoms": "Si2–H10", "group": "H", "length_ang": 1.469, "bond_order": 0.89, "charge": -0.18, "angle_from_the_leaving_atom": 78}, {"atoms": "Si2–H11", "group": "H", "length_ang": 1.47, "bond_order": 0.88, "charge": -0.19, "angle_from_the_leaving_atom": 80}]}, {"point": "intermediate 2", "what": "an intermediate with the bond broken and a new group on the centre", "molecules": "SiH₃OF + GeH₃⁻ + 2 H₃O⁺ + 2 H₂O", "free_energy_at_25_C_kJ_per_mol": {"ωB97M-V": 73.9, "PBE0-D3(BJ)": 76.9, "r²SCAN-D4": 70.1, "LC-ωPBE-D3(BJ)": 97.7, "ωB97M-V in C-PCM": 90.8}, "energy_without_thermal_terms_by_ωB97M-V_kJ_per_mol": 12.7, "centre": "Si2", "centre's_charge": 1.44, "centre's_neighbours": [{"atoms": "Si2–Ge3", "group": "GeH₃, which leaves", "length_ang": 4.246, "bond_order": 0, "charge": -0.29}, {"atoms": "Si2–O1", "group": "OH", "length_ang": 1.638, "bond_order": 0.78, "charge": -0.87, "hydrogen_bonds_accepted": 1, "angle_from_the_leaving_atom": 41}, {"atoms": "Si2–F4", "group": "F", "length_ang": 1.635, "bond_order": 0.59, "charge": -0.58, "hydrogen_bonds_accepted": 1, "angle_from_the_leaving_atom": 88}, {"atoms": "Si2–H10", "group": "H", "length_ang": 1.472, "bond_order": 0.89, "charge": -0.18, "angle_from_the_leaving_atom": 85}, {"atoms": "Si2–H11", "group": "H", "length_ang": 1.47, "bond_order": 0.9, "charge": -0.17, "angle_from_the_leaving_atom": 150}]}, {"point": "saddle 4", "what": "Between the two ends of its descents, H9 moves from O5 to O1 and H19 moves from O1 to Ge3.", "unstable_mode_per_cm": "853i", "that_mode_mostly_changes": ["O1–H19", "Ge3–H19"], "free_energy_at_25_C_kJ_per_mol": {"ωB97M-V": 70.1, "PBE0-D3(BJ)": 69.7, "r²SCAN-D4": 59.1, "LC-ωPBE-D3(BJ)": 88.4, "ωB97M-V in C-PCM": 84.8}, "energy_without_thermal_terms_by_ωB97M-V_kJ_per_mol": 19.7, "note": "By ωB97M-V, with the thermal terms, it lies under a neighbouring minimum, and so is no barrier from that side.", "centre": "Si2", "centre's_charge": 1.43, "centre's_neighbours": [{"atoms": "Si2–Ge3", "group": "GeH₃, which leaves", "length_ang": 4.162, "bond_order": 0, "charge": -0.16}, {"atoms": "Si2–O1", "group": "OH", "length_ang": 1.626, "bond_order": 0.82, "charge": -0.9, "hydrogen_bonds_accepted": 1, "angle_from_the_leaving_atom": 40}, {"atoms": "Si2–F4", "group": "F", "length_ang": 1.641, "bond_order": 0.58, "charge": -0.58, "hydrogen_bonds_accepted": 1, "angle_from_the_leaving_atom": 90}, {"atoms": "Si2–H10", "group": "H", "length_ang": 1.474, "bond_order": 0.89, "charge": -0.19, "angle_from_the_leaving_atom": 84}, {"atoms": "Si2–H11", "group": "H", "length_ang": 1.473, "bond_order": 0.9, "charge": -0.18, "angle_from_the_leaving_atom": 150}], "other_changing_bonds": [{"atoms": "O1–H9", "length_ang": 1.39, "bond_order": 0.26}, {"atoms": "O1–H19", "length_ang": 1.172, "bond_order": 0.45}, {"atoms": "Ge3–H19", "length_ang": 1.922, "bond_order": 0.45}, {"atoms": "O5–H9", "length_ang": 1.077, "bond_order": 0.56}]}, "the products' complex"], "barrier_at_25_C_kJ_per_mol": {"ωB97M-V": 93.0, "PBE0-D3(BJ)": 103.8, "r²SCAN-D4": 99.0, "LC-ωPBE-D3(BJ)": 120.6, "ωB97M-V in C-PCM": 116.3}}, "other_minima": [{"point": "intermediate 3", "what": "an adduct", "molecules": "GeSiH₇OF + H₃O⁺ + 3 H₂O", "free_energy_at_25_C_kJ_per_mol": {"ωB97M-V": 11.0, "PBE0-D3(BJ)": 18.8, "r²SCAN-D4": 20.3, "LC-ωPBE-D3(BJ)": 16.1, "ωB97M-V in C-PCM": 19.2}, "energy_without_thermal_terms_by_ωB97M-V_kJ_per_mol": -54.5, "centre": "Si2", "centre's_charge": 0.91, "centre's_neighbours": [{"atoms": "Si2–Ge3", "group": "GeH₃, which leaves", "length_ang": 2.389, "bond_order": 0.97, "charge": 0.19}, {"atoms": "Si2–O1", "group": "OH₂", "length_ang": 2.312, "bond_order": 0.21, "charge": -0.74, "hydrogen_bonds_accepted": 0, "angle_from_the_leaving_atom": 82}, {"atoms": "Si2–F4", "group": "F", "length_ang": 1.707, "bond_order": 0.49, "charge": -0.61, "hydrogen_bonds_accepted": 1, "angle_from_the_leaving_atom": 100}, {"atoms": "Si2–H10", "group": "H", "length_ang": 1.475, "bond_order": 0.92, "charge": -0.17, "angle_from_the_leaving_atom": 119}, {"atoms": "Si2–H11", "group": "H", "length_ang": 1.476, "bond_order": 0.93, "charge": -0.15, "angle_from_the_leaving_atom": 118}]}], "net_reaction": {"about": "That bond's reaction with the neutral reagent, between separate molecules in the continuum with no explicit water, each at 1 mol/L but for water, which is pure. Against eight measured equilibria, ωB97M-V's net reactions are 28 kJ/mol (109%) too favourable for the four in which HF replaces a borate's OH, and 6 (47%) off on average for the rest. Against the NBS tables (Wagman et al., J. Phys. Chem. Ref. Data 11, Suppl. 2, 1982), ωB97M-V in SMD hydrates a lone HF 14 kJ/mol (43%) too weakly, and a water 4 kJ/mol (16%) too strongly, which by itself makes the side with HF too high.", "smiles": "F + O[SiH2][GeH3] >> O[SiH2]F + [GeH4]", "free_energy_at_25_C_kJ_per_mol": {"ωB97M-V": -136.2, "PBE0-D3(BJ)": -117.9, "r²SCAN-D4": -133.3, "LC-ωPBE-D3(BJ)": -126.2, "CCSD(T)": -132.5, "ωB97M-V in C-PCM": -137.8}, "energy_without_thermal_terms_by_ωB97M-V_kJ_per_mol": -130.7}, "other_saddles_or_held_points": {"about": "These are the structures' own B3LYP-D4 energies, with no thermal terms, above the reactants' complex. None is on the paths above.", "list": [{"between": ["the reactants' complex", "intermediate 3"], "is_a_saddle": true, "energy_kJ_per_mol": 36.7, "changing_bonds_ang": ["O–H 1.32", "Si–F 2.21", "F–H 1.19", "O–H 1.12", "O–H 1.56", "O–H 1.02", "O–H 1.16"]}, {"between": ["intermediate 3", "intermediate 2"], "is_a_saddle": false, "energy_kJ_per_mol": 90.6, "changing_bonds_ang": ["Si–Ge 3.91"]}]}, "starts_in_the_search": 7972, "series": ["Si–GeH₃, with H or OH on the centre, in which what changes is the number of OH groups on the centre", "MH₂(OH)–M′H₃, in which what changes is the elements M and M′", "SiH₂(OH)–GeH₃ with each etchant"], "structures_ang": {"the separate cluster": ["O 0.333 -1.542 1.382", "Si -0.451 -0.952 0.032", "Ge 0.114 1.328 -0.421", "H 1.301 -1.498 1.406", "H -1.893 -1.094 0.346", "H -0.136 -1.789 -1.157", "H 1.632 1.480 -0.653", "H -0.284 2.247 0.753", "H -0.616 1.819 -1.689"], "the reactants' complex": ["O -0.593 -0.980 1.052", "Si 0.473 -1.225 2.320", "Ge 2.690 -0.572 1.710", "F -0.294 2.747 -0.211", "O -2.595 -0.009 -1.989", "O -2.061 0.997 0.352", "O -0.010 -0.956 -1.545", "O 1.276 1.392 -1.351", "H -0.287 -1.144 0.118", "H 0.448 -2.657 2.717", "H -0.056 -0.412 3.442", "H 3.677 -0.862 2.859", "H 2.751 0.935 1.384", "H 3.153 -1.350 0.461", "H -1.407 1.746 0.169", "H -0.907 -0.741 -1.888", "H -2.763 0.625 -2.706", "H -3.339 -0.634 -2.014", "H -2.359 0.655 -0.559", "H -1.508 0.232 0.752", "H 0.330 -1.683 -2.089", "H 0.869 0.485 -1.455", "H 2.071 1.271 -0.805", "H 0.442 2.140 -0.723"], "saddle 1": ["O -1.247 0.052 1.026", "Si -1.416 1.481 0.107", "Ge -1.658 3.096 1.929", "F -1.240 0.123 -1.472", "O 2.494 -0.014 -0.344", "O 0.786 -0.821 -2.263", "O 0.745 -1.534 0.894", "O 0.430 -3.223 -1.102", "H -1.424 0.158 1.974", "H -2.704 1.714 -0.582", "H -0.174 2.010 -0.499", "H -2.882 2.873 2.864", "H -1.841 4.538 1.374", "H -0.439 3.191 2.891", "H 2.460 0.927 -0.104", "H -0.088 -0.926 0.927", "H -0.445 -3.627 -1.227", "H 3.435 -0.254 -0.354", "H 1.511 -0.458 -1.683", "H -0.153 -0.359 -1.902", "H 0.580 -2.254 0.206", "H 1.489 -0.962 0.520", "H 0.710 -1.782 -2.008", "H 1.071 -3.950 -1.172"], "intermediate 1": ["O -1.179 0.071 1.054", "Si -1.427 1.438 0.040", "Ge -1.731 3.065 1.909", "F -1.215 0.235 -1.352", "O 2.549 -0.096 -0.381", "O 0.832 -0.841 -2.235", "O 0.753 -1.550 0.919", "O 0.379 -3.192 -1.134", "H -1.305 0.241 2.000", "H -2.772 1.708 -0.531", "H -0.238 2.153 -0.496", "H -2.914 2.831 2.904", "H -2.023 4.491 1.340", "H -0.514 3.304 2.861", "H 2.561 0.852 -0.168", "H -0.069 -0.908 0.952", "H -0.507 -3.564 -1.279", "H 3.479 -0.374 -0.422", "H 1.579 -0.505 -1.647", "H -0.015 -0.356 -1.904", "H 0.565 -2.259 0.231", "H 1.514 -1.008 0.546", "H 0.697 -1.804 -1.967", "H 1.000 -3.933 -1.240"], "saddle 2": ["O -1.464 -0.659 -0.407", "Si -1.294 0.862 -1.093", "Ge -2.128 2.008 1.721", "F -0.980 0.352 -2.625", "O 2.190 -1.219 -1.624", "O 0.637 0.028 2.066", "O 0.118 -2.570 -0.930", "O 2.400 0.454 0.403", "H -1.733 -0.657 0.528", "H -2.548 1.615 -1.230", "H -0.074 1.599 -0.751", "H -3.688 1.780 1.909", "H -2.214 3.492 1.159", "H -1.812 2.395 3.232", "H 2.034 -0.743 -2.459", "H 0.969 -2.097 -1.254", "H 1.612 0.243 1.125", "H 2.998 -1.742 -1.766", "H 0.347 -0.900 2.050", "H -0.179 0.563 1.871", "H -0.572 -1.826 -0.722", "H -0.228 -3.116 -1.660", "H 2.343 -0.186 -0.376", "H 3.265 0.325 0.832"], "the products' complex": ["O -1.401 0.377 -0.799", "Si -1.937 -0.574 -2.017", "Ge 1.926 -1.295 -0.873", "F -3.295 0.074 -2.629", "O -1.084 0.151 1.784", "O 0.715 1.949 1.786", "O -0.089 -2.146 2.367", "O 0.449 2.261 -0.962", "H -0.738 1.113 -0.952", "H -2.322 -1.876 -1.451", "H -0.975 -0.626 -3.130", "H 1.936 -0.708 0.548", "H 3.136 -2.228 -1.056", "H 1.994 -0.158 -1.906", "H 0.478 2.760 2.263", "H 0.206 3.121 -1.342", "H -1.301 0.138 0.800", "H -0.352 0.879 1.876", "H 0.702 2.188 0.829", "H 0.630 -2.099 -1.083", "H -0.677 -0.757 2.030", "H -0.056 -2.315 3.323", "H 0.836 -2.186 2.071", "H 1.217 1.957 -1.476"], "saddle 3": ["O -1.010 0.348 0.695", "Si -1.299 1.471 -0.492", "Ge -2.083 2.848 2.589", "F -0.890 0.625 -1.843", "O 2.775 -0.385 -0.601", "O 1.055 -1.185 -2.371", "O 0.865 -1.395 0.922", "O 0.213 -3.171 -0.928", "H -1.262 0.788 1.557", "H -2.721 1.799 -0.669", "H -0.383 2.621 -0.474", "H -3.403 2.773 3.481", "H -2.457 4.230 1.881", "H -1.165 3.501 3.719", "H 2.925 0.574 -0.543", "H 0.118 -0.697 0.858", "H -0.729 -3.399 -1.014", "H 3.657 -0.796 -0.595", "H 1.805 -0.837 -1.774", "H 0.329 -0.518 -2.310", "H 0.585 -2.163 0.333", "H 1.668 -0.990 0.467", "H 0.707 -2.026 -1.910", "H 0.699 -4.012 -0.977"], "intermediate 2": ["O -1.808 0.065 0.994", "Si -1.811 1.220 2.157", "Ge -1.055 0.868 -2.007", "F -0.288 1.791 2.324", "O -0.770 -2.253 0.962", "O 0.916 -1.949 -0.944", "O 2.648 -0.388 0.238", "O 1.649 1.866 0.200", "H -1.237 -1.331 1.022", "H -2.627 2.381 1.767", "H -2.167 0.597 3.440", "H -1.759 1.369 -3.337", "H -0.223 -0.310 -2.717", "H 0.158 1.917 -2.074", "H -0.106 -2.203 0.177", "H 1.266 -2.752 -1.368", "H -1.443 -2.928 0.754", "H 1.031 1.945 0.952", "H -1.686 0.360 0.002", "H 0.487 -1.421 -1.658", "H 2.211 0.607 0.213", "H 2.028 -1.025 -0.251", "H 3.497 -0.371 -0.240", "H 1.089 1.943 -0.603"], "saddle 4": ["O -1.741 0.067 0.938", "Si -1.802 1.194 2.110", "Ge -1.042 0.844 -1.967", "F -0.296 1.809 2.328", "O -0.801 -2.212 0.957", "O 0.959 -1.980 -0.947", "O 2.653 -0.403 0.244", "O 1.670 1.867 0.259", "H -1.245 -1.231 0.989", "H -2.629 2.346 1.710", "H -2.178 0.590 3.400", "H -1.975 1.334 -3.137", "H -0.279 -0.313 -2.751", "H 0.095 1.948 -2.092", "H -0.124 -2.206 0.199", "H 1.329 -2.791 -1.336", "H -1.491 -2.863 0.736", "H 1.044 1.937 1.006", "H -1.561 0.396 -0.172", "H 0.534 -1.489 -1.683", "H 2.221 0.586 0.240", "H 2.034 -1.038 -0.253", "H 3.502 -0.376 -0.233", "H 1.125 1.984 -0.544"], "intermediate 3": ["O 1.743 -1.887 0.945", "Si 1.106 0.258 1.530", "Ge -1.052 -0.760 1.644", "F 0.694 1.854 1.972", "O 0.614 -2.309 -1.517", "O -1.175 3.079 0.377", "O 0.275 0.273 -2.355", "O -1.750 1.348 -1.374", "H 2.708 -1.986 0.915", "H 1.693 0.559 0.210", "H 2.066 -0.030 2.613", "H -1.091 -1.826 2.758", "H -2.137 0.295 1.949", "H -1.423 -1.451 0.317", "H -0.879 0.874 -1.757", "H -2.304 0.669 -0.949", "H -0.249 -2.723 -1.350", "H 1.053 -2.886 -2.163", "H -0.478 2.751 0.985", "H -0.815 3.885 -0.026", "H 1.071 0.742 -2.053", "H 0.397 -0.666 -2.059", "H 1.424 -2.114 0.037", "H -1.492 2.052 -0.647"]}, "run_times": ["search by a learned potential (OrbMol-v2) plus a model of solvation (24 atoms): 705 s on 32 vCPUs (Intel Xeon).", "convergence of saddles, with the descents to their ends, by B3LYP-D4 in C-PCM water, in PySCF, 6 runs (24 atoms): 326 to 1,502 s each on 8 vCPUs (AMD EPYC, Intel Xeon).", "relaxation of the lowest candidates by B3LYP-D4 in C-PCM water, in PySCF, 6 runs (24 atoms): 82 to 469 s each on 8 vCPUs (AMD EPYC, Intel Xeon).", "vibrations by B3LYP-D4 in C-PCM water, in PySCF, 9 runs (24 atoms): 387 to 811 s each on 16 vCPUs (AMD EPYC, Intel Xeon).", "def2-TZVPD single points in PySCF, in four functionals in SMD water, and in ωB97M-V also in C-PCM and a vacuum, 16 runs (2 to 24 atoms): 11 to 990 s each on 4 vCPUs (AMD EPYC, Intel Xeon).", "search by a learned potential (OrbMol-v2) plus a model of solvation, 4 runs (2 to 9 atoms): 11 to 99 s each on 4 vCPUs (AMD EPYC).", "relaxation of the lowest candidates by B3LYP-D4 in C-PCM water, in PySCF, 5 runs (2 to 15 atoms): 12 to 165 s each on 4 vCPUs (AMD EPYC, Intel Xeon).", "vibrations by B3LYP-D4 in C-PCM water, in PySCF, 5 runs (2 to 15 atoms): 7 to 311 s each on 4 vCPUs (AMD EPYC).", "search by a learned potential (OrbMol-v2) plus a model of solvation (15 atoms): 392 s on 16 vCPUs (AMD EPYC)."]}